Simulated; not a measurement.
{"material": "amorphous SiO₂/largely crystalline HfO₂ with an oxide layer of Ag, at 10.9×10¹⁴ cations/cm²", "family": "thinner and thicker dipole layers between amorphous silica and largely crystalline hafnia", "design": {"dopant": "Ag", "codopant": null, "share": 50, "cations": 12}, "added_cations_1e14_per_cm2": {"Ag": 10.88}, "method": "Learned potentials made this structure. NEP89 quenched the two films, and PET-MAD relaxed them, and then, with every mass set to 25 u, melted the middle of the stack at 5000 K, held it at 3200 K for 4.5 ps, cooled it to 1400 K in 9 ps and then to 100 K, and relaxed it. r²SCAN at 500 eV (PAW, Γ point, dipole correction) then relaxed it for up to 12 steps, towards 0.12 eV/Å. Atoms tagged 0 stayed where the potentials put them, and those tagged 2 moved as one body. The undoped stacks' and crystalline oxides' values were calculated beforehand in the DFT code, with the same PAW files. A threshold shift is the vacuum step of a blank, which is the same stack with a layer of HfO₂, less this stack's. The blank's layer has as many cations as this one. What HSE06 adds to the blank is taken from a blank with eight. No cell was tested for whether bonds still join the silica to the hafnia.", "check_against_measurements": "At this dose the method failed its check. With La, Al and Y, mean shifts from the blank were 0.37 V off, where predicting no shift gives 0.29, though the three came out in the measured order. From the stack with no layer, which wasn't the check's zero, they were 0.20 V off. The measured values were interpolated or scaled from other doses, and the other elements and quantities are unchecked at this one. No measured shift was compared for Ag.", "limits": "There is no silicon channel, gate metal or fixed charge, and the layer was put at the interface by hand. The potentials have no explicit long-range electrostatics. PET-MAD's energies favour large dipoles more than r²SCAN's do, so it probably exaggerates differences between layers. The slab's free faces can set its gap. The melt's height is fixed by an assumed volume for each oxide, which the added thickness mostly repeats.", "note": "This is one small glass. Its step scatters from glass to glass by 0.6 to 1.2 V, depending on the layer, so only the mean of many is a prediction. A state's shares are as the DFT code divides it among the atoms, and another division would give other shares.", "zero_of_the_shifts": "The blank only adds HfO₂ to HfO₂, which should shift nothing, yet its vacuum step lies 0.41 ± 0.05 V from that of the stack with no layer, for an unknown cause. So the zero of these shifts is unsure by about that much, and those from the blank were mostly more negative than the measured ones.", "threshold_shift_of_all_cells_V": {"mean": -1.134, "standard_error": 0.082, "cells": 111, "mean_from_the_stack_with_no_layer": -0.73}, "left_out_of_the_mean_because": "the gap was under 0.2 eV", "r2SCAN": {"vacuum_step_hafnia_less_silica_eV": -1.208, "slab_gap_eV": 0.078, "highest_filled_state_shares": {"O": 0.41, "Si": 0.02, "Hf": 0.01, "Ag": 0.57}, "lowest_empty_state_shares": {"O": 0.56, "Si": 0.0, "Hf": 0.04, "Ag": 0.4}, "threshold_shift_V": -0.596, "largest_force_left_eV_per_angstrom": 0.453, "dopants": {"Ag": {"effective_coordination_number": 2.54, "oxygen_bond_angstrom": 2.285, "share_of_its_oxygens_on_Si": 0.48, "share_of_its_oxygens_on_Hf": 0.52}}, "Si_O_Si_bridges": 45, "oxygens_on_one_Si": 6, "O_O_bonds": 0}, "structure_from_the_learned_potentials": {"cell_angstrom": [10.5, 10.5, 29.0], "elements": "O O Si O O O O O O Si Si O Si Si Si O O O Si O O O Si O O O Si Si O O Si O O O Si O Si O O Si O O O O O Si O Si O Si Si O O Si Si Si O O O O O Si O O O O Si Si O O O O Hf Hf O Hf O O Hf O Hf O O Hf Hf O Hf O Hf O O O O O O Hf O O O O O Hf O Hf O O Hf Hf O O Hf O O O O O O O O O Hf O O O O Hf O O Hf Hf Hf O O Hf O Hf Hf O O O O O Hf O Ag O Ag Ag Ag O Ag O Ag O Ag Ag Ag Ag O O Ag Ag", "tags": "100001000111110101000100000111101001000111011101100111001001000100101010111212121111222121222211111122111121212122212122121122121111222222221122111111111111111111", "positions_angstrom": [[5.175, 4.332, 10.004], [2.27, 1.735, 8.217], [4.449, 5.534, 6.02], [8.019, 7.15, 5.027], [8.524, 3.012, 6.251], [10.225, 5.392, 10.195], [5.318, 6.712, 5.279], [0.569, 9.319, 8.467], [6.514, 10.289, 7.517], [3.017, 0.787, 9.338], [2.788, 5.38, 13.279], [5.978, 8.584, 9.72], [0.855, 0.351, 11.649], [1.151, 7.74, 12.085], [6.81, 8.898, 8.335], [8.749, 3.125, 10.87], [5.598, 1.404, 5.654], [8.344, 9.006, 8.937], [6.651, 0.181, 5.919], [6.735, 7.722, 7.225], [9.37, 0.597, 7.671], [2.421, 6.917, 12.791], [8.494, 4.187, 7.364], [1.124, 5.967, 8.143], [9.398, 8.479, 6.718], [2.342, 7.92, 6.996], [1.857, 1.486, 6.629], [9.913, 3.793, 9.973], [4.538, 1.149, 9.788], [1.64, 4.278, 12.857], [8.528, 1.548, 11.338], [7.057, 4.287, 8.065], [3.129, 2.839, 11.238], [2.818, 5.676, 5.926], [5.484, 4.293, 8.409], [0.758, 3.096, 10.49], [4.62, 2.615, 6.152], [8.17, 0.663, 5.482], [8.886, 5.684, 6.948], [6.242, 8.789, 11.407], [10.309, 7.089, 12.638], [7.795, 8.883, 11.771], [1.88, 10.378, 6.398], [5.526, 7.569, 12.221], [9.846, 0.587, 11.048], [1.25, 6.018, 9.767], [4.791, 5.529, 7.615], [1.644, 3.012, 11.841], [5.468, 10.216, 11.771], [1.972, 9.331, 7.631], [1.638, 6.504, 6.676], [7.22, 1.098, 10.427], [1.174, 1.646, 12.624], [4.472, 3.701, 11.349], [9.27, 1.555, 6.347], [6.573, 7.714, 5.605], [1.204, 7.522, 10.453], [0.367, 1.914, 6.07], [4.869, 4.063, 5.42], [8.226, 1.501, 12.904], [4.868, 2.918, 7.754], [9.285, 6.987, 6.066], [3.149, 9.836, 8.623], [5.51, 2.505, 11.832], [9.59, 3.572, 8.392], [6.321, 9.27, 5.132], [5.676, 1.112, 10.954], [9.541, 9.507, 7.974], [1.994, 0.493, 10.527], [3.066, 2.214, 5.832], [2.566, 5.326, 10.272], [0.346, 6.641, 5.674], [4.431, 5.27, 19.797], [8.368, 4.99, 19.617], [9.707, 0.505, 20.278], [2.986, 0.784, 22.436], [6.713, 0.773, 20.354], [8.236, 9.876, 21.957], [4.436, 9.288, 19.912], [6.485, 7.471, 23.97], [0.981, 3.519, 19.004], [1.221, 1.616, 18.891], [10.416, 5.536, 19.822], [6.329, 3.729, 17.164], [9.986, 6.032, 22.447], [2.982, 4.658, 23.921], [8.239, 3.367, 23.543], [6.809, 4.519, 15.304], [4.737, 8.619, 23.541], [5.049, 5.298, 17.792], [1.237, 7.148, 22.155], [4.735, 1.902, 22.15], [4.736, 7.15, 22.152], [2.984, 9.908, 23.904], [8.371, 7.184, 19.169], [8.483, 9.102, 20.019], [4.42, 3.188, 16.521], [2.56, 8.586, 20.051], [4.75, 10.246, 18.148], [10.327, 8.415, 20.321], [9.984, 7.47, 23.97], [2.986, 6.031, 22.447], [3.086, 0.463, 20.353], [6.453, 10.209, 17.164], [6.475, 8.187, 16.805], [7.65, 5.292, 17.732], [6.485, 6.034, 22.444], [8.015, 1.675, 19.229], [9.99, 2.217, 23.964], [3.1, 3.92, 18.946], [8.236, 8.622, 23.542], [2.119, 6.362, 17.703], [8.241, 4.626, 21.964], [1.24, 1.902, 22.145], [1.232, 9.873, 21.957], [1.197, 3.942, 17.097], [6.488, 9.914, 23.913], [6.458, 8.703, 19.754], [4.741, 9.874, 21.958], [9.991, 4.66, 23.921], [1.162, 10.226, 19.756], [2.986, 2.214, 23.97], [6.468, 5.779, 20.3], [6.229, 10.42, 15.204], [4.732, 4.624, 21.964], [4.735, 3.367, 23.545], [9.431, 3.216, 19.279], [6.486, 4.66, 23.915], [3.039, 4.749, 16.856], [6.446, 7.061, 18.452], [1.274, 7.201, 19.385], [2.744, 6.014, 20.422], [8.235, 7.151, 22.153], [9.988, 0.782, 22.437], [6.486, 2.22, 23.966], [1.236, 8.617, 23.541], [6.486, 0.785, 22.438], [2.988, 7.468, 23.973], [9.985, 9.912, 23.912], [8.237, 1.902, 22.15], [3.015, 5.338, 14.877], [4.573, 7.27, 19.207], [1.239, 3.366, 23.543], [1.236, 4.622, 21.962], [5.055, 1.687, 15.136], [4.215, 4.828, 12.526], [8.831, 7.166, 10.896], [8.113, 6.401, 15.787], [6.229, 5.785, 13.556], [1.104, 9.385, 12.343], [3.731, 1.755, 18.454], [0.925, 8.992, 18.172], [0.323, 6.2, 16.336], [6.87, 3.426, 19.227], [7.444, 3.02, 14.054], [9.621, 8.549, 16.993], [7.891, 9.923, 13.766], [9.697, 7.939, 14.44], [8.238, 10.178, 18.255], [7.066, 1.761, 17.336], [5.761, 8.287, 14.476], [4.113, 6.93, 10.392]]}, "structure_after_r2SCAN": {"cell_angstrom": [10.5, 10.5, 29.0], "elements": "O O Si O O O O O O Si Si O Si Si Si O O O Si O O O Si O O O Si Si O O Si O O O Si O Si O O Si O O O O O Si O Si O Si Si O O Si Si Si O O O O O Si O O O O Si Si O O O O Hf Hf O Hf O O Hf O Hf O O Hf Hf O Hf O Hf O O O O O O Hf O O O O O Hf O Hf O O Hf Hf O O Hf O O O O O O O O O Hf O O O O Hf O O Hf Hf Hf O O Hf O Hf Hf O O O O O Hf O Ag O Ag Ag Ag O Ag O Ag O Ag Ag Ag Ag O O Ag Ag", "tags": "100001000111110101000100000111101001000111011101100111001001000100101010111212121111222121222211111122111121212122212122121122121111222222221122111111111111111111", "positions_angstrom": [[5.141, 4.386, 9.989], [2.27, 1.735, 8.217], [4.449, 5.534, 6.02], [8.019, 7.15, 5.027], [8.524, 3.012, 6.251], [10.148, 5.413, 10.192], [5.318, 6.712, 5.279], [0.569, 9.319, 8.467], [6.514, 10.289, 7.517], [2.993, 0.787, 9.336], [2.659, 5.524, 13.046], [5.906, 8.651, 9.667], [0.786, 0.418, 11.616], [1.062, 7.808, 12.025], [6.81, 8.898, 8.335], [8.699, 3.187, 10.871], [5.598, 1.404, 5.654], [8.338, 9.01, 8.934], [6.651, 0.181, 5.919], [6.735, 7.722, 7.225], [9.37, 0.597, 7.671], [2.436, 7.072, 12.572], [8.494, 4.187, 7.364], [1.124, 5.967, 8.143], [9.398, 8.479, 6.718], [2.342, 7.92, 6.996], [1.857, 1.486, 6.629], [9.867, 3.818, 9.964], [4.497, 1.202, 9.777], [1.532, 4.366, 12.735], [8.468, 1.624, 11.368], [7.057, 4.287, 8.065], [3.072, 2.889, 11.193], [2.818, 5.676, 5.926], [5.484, 4.293, 8.409], [0.715, 3.097, 10.422], [4.62, 2.615, 6.152], [8.17, 0.663, 5.482], [8.886, 5.684, 6.948], [6.157, 8.876, 11.334], [10.357, 7.075, 12.746], [7.674, 8.901, 11.796], [1.88, 10.378, 6.398], [5.259, 7.722, 12.047], [9.774, 0.663, 11.049], [1.146, 6.069, 9.764], [4.791, 5.529, 7.615], [1.583, 3.063, 11.777], [5.398, 10.301, 11.745], [1.972, 9.331, 7.631], [1.638, 6.504, 6.676], [7.169, 1.172, 10.447], [1.137, 1.706, 12.587], [4.403, 3.771, 11.31], [9.27, 1.555, 6.347], [6.573, 7.714, 5.605], [1.023, 7.581, 10.401], [0.367, 1.914, 6.07], [4.869, 4.063, 5.42], [8.167, 1.641, 12.93], [4.868, 2.918, 7.754], [9.285, 6.987, 6.066], [3.149, 9.836, 8.623], [5.433, 2.584, 11.823], [9.59, 3.572, 8.392], [6.321, 9.27, 5.132], [5.622, 1.194, 10.946], [9.541, 9.507, 7.974], [1.951, 0.495, 10.515], [3.066, 2.214, 5.832], [2.47, 5.41, 10.318], [0.346, 6.641, 5.674], [3.746, 6.16, 19.34], [7.644, 5.932, 19.132], [8.954, 1.406, 19.772], [2.225, 1.687, 21.893], [5.936, 1.67, 19.815], [7.475, 10.779, 21.414], [3.742, 10.155, 19.388], [5.724, 8.374, 23.428], [0.232, 4.438, 18.844], [0.448, 2.554, 18.534], [9.672, 6.527, 19.4], [5.67, 4.532, 16.784], [9.225, 6.935, 21.904], [2.221, 5.56, 23.378], [7.478, 4.27, 23.001], [6.198, 4.814, 14.901], [3.976, 9.522, 22.998], [4.296, 6.087, 17.342], [0.476, 8.051, 21.612], [3.974, 2.805, 21.608], [3.976, 8.053, 21.61], [2.223, 10.811, 23.361], [7.592, 8.058, 18.676], [7.745, 9.97, 19.479], [3.695, 3.675, 16.532], [1.873, 9.494, 19.664], [3.966, 11.294, 17.656], [9.629, 9.364, 19.634], [9.224, 8.373, 23.427], [2.225, 6.934, 21.904], [2.421, 1.42, 19.708], [5.766, 11.103, 16.695], [5.581, 9.071, 16.314], [6.902, 6.196, 17.2], [5.724, 6.937, 21.901], [7.343, 2.556, 18.81], [9.229, 3.12, 23.421], [2.474, 4.58, 18.711], [7.475, 9.524, 22.999], [1.504, 7.173, 17.24], [7.48, 5.529, 21.421], [0.479, 2.804, 21.602], [0.471, 10.776, 21.414], [0.457, 4.805, 16.926], [5.727, 10.816, 23.37], [5.715, 9.668, 19.062], [3.98, 10.777, 21.415], [9.23, 5.563, 23.379], [0.41, 11.126, 19.201], [2.225, 3.117, 23.428], [5.717, 6.706, 19.791], [5.513, 11.314, 14.798], [3.971, 5.527, 21.422], [3.974, 4.27, 23.003], [8.723, 4.151, 18.94], [5.726, 5.563, 23.372], [2.323, 5.46, 16.568], [5.692, 7.914, 17.901], [0.637, 8.115, 18.86], [1.985, 6.83, 19.873], [7.474, 8.054, 21.61], [9.227, 1.685, 21.894], [5.725, 3.123, 23.424], [0.475, 9.52, 22.999], [5.725, 1.688, 21.896], [2.228, 8.371, 23.43], [9.224, 10.814, 23.369], [7.476, 2.804, 21.608], [2.754, 5.602, 14.652], [3.836, 8.155, 18.707], [0.478, 4.269, 23.0], [0.475, 5.525, 21.419], [4.452, 2.728, 14.476], [4.111, 4.886, 12.476], [8.609, 7.002, 11.236], [7.478, 7.68, 15.429], [6.008, 6.321, 13.452], [0.974, 9.445, 12.315], [3.141, 2.644, 18.176], [0.465, 9.939, 17.612], [-0.484, 6.912, 16.065], [6.216, 4.338, 18.806], [7.238, 3.286, 13.862], [9.178, 9.749, 16.374], [7.49, 10.316, 14.029], [9.528, 8.58, 14.007], [7.604, 11.052, 17.748], [6.388, 2.611, 16.952], [5.033, 8.927, 14.105], [3.996, 7.035, 10.147]]}, "run_times": ["melt and quench of 2 cells with the learned potential PET-MAD, 64 runs (162 atoms): 2,714 to 6,648 s each on 4 vCPUs (AMD EPYC, Intel Xeon).", "r²SCAN relaxation, 126 runs (162 atoms): 126 to 1,139 s each on 16 vCPUs (AMD EPYC, Intel Xeon).", "HSE06 single point, 3 runs (162 atoms): 479 to 527 s each on 16 vCPUs (AMD EPYC)."]}